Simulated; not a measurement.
{"formula": "Mg2Cu3Si", "space_group": "P6_3/mmc", "property": "dilute substitutional solute", "of": {"solute": "P"}, "method": {"name": "r²SCAN supercell, relaxed in a fixed cell and corrected for its strain", "program": "dft", "known_error": "In pure non-magnetic metals, plain r²SCAN missed 22 measured heats of solution by 0.13 eV on average and up to 0.5, 32 changes of volume by 0.6 Å³ and up to 3.8, with transition metals' the worst, and 18 bindings with a vacancy by 0.07 eV and up to 0.2, and all three heats at saturation were 0.3 to 0.7 eV too high; no compound was checked."}, "notes": ["One atom of P took the place of one of Si or Cu or Mg in a supercell of 48 atoms that repeats every 9.3 Å, and the atoms were relaxed in the fixed cell. Each of three unlike sites was calculated."], "caution": "Some of these results are doubtful; see the notes after them.", "structure": {"cell": {"a": 4.977, "c": 7.821}, "sites": [["Mg", "4f", "1/3", "2/3", 0.0607], ["Cu", "6h", 0.8316, 0.6632, 0.25], ["Si", "2a", 0, 0, 0]], "relaxed_in": "r²SCAN", "starting_structure": "a calculated one from the Materials Project"}, "values": {"replaces": "Si", "heat_of_solution_from_its_element_eV": -1.0, "chemical_potential_of_the_replaced_atom_for_that_heat_from_its_element_eV": -0.85, "heat_of_solution_at_saturation_eV": 0.65, "change_of_volume_Å3_per_solute_atom": -1.0}, "ground_state": {"method": "r²SCAN", "program": "dft", "energy_above_hull_meV_per_atom": 0, "magnetic_order": "none"}, "notes_on_the_results": {"notes": ["Its heat of solution on Si is −1.00 eV, counted from black P (space group Cmce; measured enthalpies usually start from red P or else from white P, which lies higher), so dissolving it gives off heat. That is for the growth of the host that favours the solute most, with a chemical potential, counted from the element at 0 K, of −0.85 eV for Si, in equilibrium with solid MgCu₂ from the Materials Project and solid Mg₂Cu from the Materials Project. The heat would be 0.67 eV on Cu and 1.22 eV on Mg, in the growth that favours each. So those differences needn't be site preferences. The P prefers the site of Si to that of Cu by 1.79 eV where the host is grown poorest in Si, the site of Si to that of Cu by 1.43 eV where it is poorest in Cu, and the site of Si to that of Cu by 1.21 eV where it is poorest in Mg. At saturation the heat on Si is 0.65 eV, with chemical potentials, counted from the elements at 0 K, of −1.49 eV for P and −0.69 eV for Si, in equilibrium with elemental Cu, solid MgCu₂ from the Materials Project and solid Mg₃P₂ from the Materials Project. The higher the heat at saturation, the less dissolves.", "With the P on Si, relaxing moves the nearest atoms: 6 Cu by 0.01 Å outwards; 6 Mg by 0.01 Å outwards. The P stays on the site, and as nearest neighbours has 6 Cu at 2.44 Å and 6 Mg at 2.92 Å. By the cell's stress and the host's bulk modulus, each atom of P would shrink the crystal by 1.0 Å³, or 7% of a mean atom's volume. This state has no moments, and no run started with one on the solute.", "On Cu the P would change the volume by +2.8 Å³, and has 4 Cu at 2.32 to 2.63 Å, 2 Si at 2.58 Å and 6 Mg at 2.84 to 2.94 Å. On Mg it would change the volume by +1.9 Å³, ends 0.66 Å off the site, and has 5 Cu at 2.42 to 2.83 Å, 1 Si at 2.43 Å and 3 Mg at 2.80 Å.", "No site between the atoms was calculated. Each cell was relaxed again after the P had been pushed 0.3 Å off its place, so that no symmetry could hold it. That lowered the cell's energy by 0.08 eV for the lone P on Mg, and the results above are for that form. A lower form may still have been missed. Zero-point motion and the entropy of vibrations are left out."]}, "run_times": {"this_property": ["Choice of a supercell: 3 s on 16 vCPUs (AMD EPYC).", "r²SCAN single point (12 atoms, 960 k-points): 2.8 min on 4 vCPUs (Intel Xeon Platinum 8488C).", "r²SCAN single point, 10 runs: from 33 s (48 atoms, 3×3×3 k-mesh, spin-polarised) to 4.6 min (48 atoms, 240 k-points) on 16 vCPUs, summing to 18 min.", "r²SCAN relaxation in a fixed cell, 10 runs (48 atoms, 3×3×3 k-mesh): from 29 s (4 steps) to 2.9 min (7 steps) on 16 vCPUs (Intel Xeon), summing to 12 min.", "Together these used 8.2 vCPU-hours.", "Its runs, timed or not, include those on the perfect crystal, but not any shared ones behind its elements' energies and its competing phases."]}}